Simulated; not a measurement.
{"formula": "CeNi3In6", "space_group": "Pmmn", "property": "Bader charges", "method": {"name": "r²SCAN, with Bader's analysis of the density", "program": "our DFT code", "known_error": "In our tests on over 100 crystals, our DFT code's and VASP's mean charges of an element differed by 0.01 e in the median, and by about 0.3 e at most, in perchlorates, where our DFT code's match a calculation with all the electrons."}, "notes": ["Sites are numbered by element in the order of the structure's list, and are given only where an element's atoms differ by 0.05 e or more.", "A Bader charge is not an oxidation state: in a salt it's usually smaller, and in an alloy it also counts how the atoms share the space.", "Our own script averages the atoms' charges, and gives any maximum of the density on a bond between two like atoms of a non-metal or metalloid to those atoms.", "Electrons between the atoms, as in an electride, count as an atom's unless the density has a maximum there.", "The remaining notes are on the crystal's structure and ground state.", "r²SCAN leaves the 4f electron of trivalent Ce at the Fermi level, which can make an insulator a metal. A partly filled 4f shell has several states in r²SCAN, and a calculation can end in one that is up to 0.1 eV per atom above the lowest.", "r²SCAN can give a metal moments that are too large, or that the real one lacks, and can choose the wrong order."], "caution": "The crystal's structure or ground state is in some doubt; see the notes after the results.", "values": {"mean_charges_e": {"Ce": 1.37, "Ni": -0.52, "In": 0.03}, "charges_of_unlike_sites_e": {"Ni1": -0.67, "Ni2": -0.45, "In1": 0.29, "In2": 0.19, "In3": -0.08, "In4": -0.06}, "mean_basin_volumes_Å3": {"Ce": 22.8, "Ni": 15.2, "In": 21.8}}, "structure": {"origin_choice": 2, "cell": {"a": 4.359, "b": 7.576, "c": 12.059}, "sites": [["Ce", "2a", 0.25, 0.25, 0.1757], ["Ni", "2b", 0.25, 0.75, 0.034], ["Ni", "4e", 0.25, 0.5752, 0.4342], ["In", "2a", 0.25, 0.25, 0.49], ["In", "2b", 0.25, 0.75, 0.2495], ["In", "4e", 0.25, 0.0516, 0.9165], ["In", "4e", 0.25, 0.5462, 0.6606]], "relaxed_in": "r²SCAN", "starting_structure": "a calculated one from the Materials Project"}, "ground_state": {"method": "r²SCAN", "program": "our DFT code", "energy_above_hull_meV_per_atom": 13, "magnetic_order": "antiferromagnetic", "kind_of_order_is_decided_in_this_method": false}, "notes_on_the_results": {"notes": ["The remaining notes are on the crystal's structure and ground state.", "The magnetic order is undecided, since the lowest states are too close to rank with confidence."]}, "run_times": {"this_property": ["Our DFT code, r²SCAN single point with Bader charges (40 atoms, 120 k-points, spin-polarised): 29 min on 16 vCPUs (AMD EPYC)."]}}